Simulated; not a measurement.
{"formula": "Ba2NF", "space_group": "R3m", "property": "Bader charges", "method": {"name": "r²SCAN, with Bader's analysis of the density", "program": "our DFT code", "known_error": "In our tests on over 100 crystals, our DFT code's and VASP's mean charges of an element differed by 0.01 e in the median, and by about 0.3 e at most, in perchlorates, where our DFT code's match a calculation with all the electrons."}, "notes": ["A Bader charge is not an oxidation state: in a salt it's usually smaller, and in an alloy it also counts how the atoms share the space.", "Our own script averages the atoms' charges, and gives any maximum of the density on a bond between two like atoms of a non-metal or metalloid to those atoms.", "The remaining notes are on the crystal's structure and ground state.", "The gap in r²SCAN is typically 20 to 30% too narrow, by our tests."], "structure": {"cell": {"a": 3.907, "c": 20.638}, "sites": [["Ba", "3a", 0, 0, 0], ["Ba", "3a", 0, 0, 0.185], ["N", "3a", 0, 0, 0.5924], ["F", "3a", 0, 0, 0.7609]], "relaxed_in": "r²SCAN", "starting_structure": "a calculated one from the Alexandria database"}, "values": {"mean_charges_e": {"Ba": 1.36, "N": -1.83, "F": -0.9}, "mean_basin_volumes_Å3": {"Ba": 26.9, "N": 19.2, "F": 18.0}}, "ground_state": {"method": "r²SCAN", "program": "our DFT code", "energy_above_hull_meV_per_atom": 20, "magnetic_order": "none"}, "notes_on_the_results": {"notes": ["The remaining notes are on the crystal's structure and ground state.", "The crystal's relaxation began in space group Cm with 4 atoms in the primitive cell, and ended within 0.03 Å of the higher symmetry of space group R3m.", "The crystal lies 20 meV per atom above another structure of this formula, one from the Materials Project in space group R-3m."]}, "run_times": {"this_property": ["Our DFT code, r²SCAN single point with Bader charges (4 atoms, 500 k-points): 9 s on 4 vCPUs (AMD EPYC)."]}}